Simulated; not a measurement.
{"formula": "TlBr2F", "space_group": "C2/m", "property": "one free layer's structure and bands, and the energy to peel it off the crystal", "method": {"name": "r²SCAN+rVV10, with HSE06 for the gap that is marked so", "program": "dft", "known_error": "In our tests its exfoliation energies lay within the wide scatter of measurements for three crystals and 35% under the one measurement for a fourth, the gaps of 11 monolayers were on average a fifth narrower than tunnelling spectra give on a substrate (which itself narrows them), and the ionisation energies of three dichalcogenides were within 0.15 eV of the usual values on a substrate, so that with the narrow gaps their affinities came out 0.4 to 0.6 eV too large, while wide-gap BN's ionisation energy was 1.5 eV too small. Those tests were all without HSE06."}, "notes": ["Here k is in the reciprocal vectors of the layer's cell.", "The layer's other figures leave out spin–orbit coupling.", "The shortest contact between the crystal's layers is Br–Br.", "The layer was relaxed with about 14 Å of vacuum between its images, keeping its symmetry, and wasn't tested for distortions or unstable vibrations. Its cell is converged to about 0.3% by its stress, with any steps made between relaxations in fixed cells.", "The space group and the ground state are the bulk crystal's, as are the sizes of the errors in the later notes, though their warnings about the method hold for the layer too.", "The remaining notes are on the crystal's structure and ground state.", "The gap of a halide in r²SCAN+rVV10 is typically 25 to 35% too narrow, by our tests."], "caution": "Some of these results are doubtful; see the notes after them.", "structure": {"free_layer": {"layer_group_in_its_standard_setting": "c2/m11", "cell": {"a": 6.39, "b": 6.39, "gamma": 113.98}, "columns": ["element", "x", "y", "height_Å"], "atoms": [["Tl", 0.1663, 0.8337, 0.0], ["Tl", 0.8337, 0.1663, 0.0], ["Br", 0.1385, 0.4851, -1.661], ["Br", 0.4851, 0.1385, -1.661], ["Br", 0.5149, 0.8615, 1.661], ["Br", 0.8615, 0.5149, 1.661], ["F", 0.8888, 0.8888, -1.083], ["F", 0.1112, 0.1112, 1.083]], "relaxed_in": "r²SCAN+rVV10"}, "bulk_crystal": {"cell": {"a": 6.929, "b": 10.803, "c": 6.582, "beta": 107.95}, "sites": [["Tl", "4g", 0, 0.1647, 0], ["Br", "8j", 0.2393, 0.1689, 0.741], ["F", "4i", 0.1589, 0, 0.1794]], "relaxed_in": "r²SCAN+rVV10", "starting_structure": "a calculated one, made by putting other elements into a structure from the Materials Project or the Crystallography Open Database and relaxing it with the learned potential PET-OMat"}}, "values": {"exfoliation_energy_meV_per_Å2": 8.6, "exfoliation_energy_meV_per_atom": 40, "exfoliation_energy_from_a_better_stacking_meV_per_Å2": 9.5, "layer_band_gap_eV": 2.37, "layer_gap_is_direct": false, "layer_least_direct_gap_eV": 2.48, "layer_valence_top_at": "a point near k = (0.34, 0.34)", "layer_conduction_bottom_at": "Γ", "layer_band_gap_hse06_eV": 3.04, "layer_band_gap_with_spin_orbit_eV": 2.36, "layer_ionisation_energy_eV": 7.74, "layer_electron_affinity_eV": 5.37, "layer_magnetic_order": "none", "layer_thickness_between_outermost_nuclei_Å": 3.32, "layer_strain_when_freed_percent": {"least": -0.8, "greatest": 0.5}, "layer_spacing_in_the_crystal_Å": 6.26, "shortest_contact_between_layers_Å": 3.67}, "ground_state": {"method": "r²SCAN+rVV10", "program": "dft", "energy_above_hull_meV_per_atom": 43, "magnetic_order": "none"}, "notes_on_the_results": {"notes": ["By an estimate from runs of rigid layers, the crystal would gain 0.9 meV/Å² by sliding its layers to another stacking.", "Where the edges lie is less sure than the gap, since other valleys may come close.", "In HSE06, by the DFT code, at the same positions and without spin–orbit coupling, the layer's gap is 3.04 eV, indirect by 0.17 eV. The crystal's gap in HSE06 is 2.55 eV.", "In the DFT code's r²SCAN+rVV10, the layer's gap is 2.36 eV with spin–orbit coupling and 2.37 eV without.", "The remaining notes are on the crystal's structure and ground state.", "Another structure of this formula, one from Alexandria in space group Immm, lies 33 meV per atom below the crystal."]}, "run_times": {"this_property": ["r²SCAN+rVV10 single point, 11 runs (8 atoms): from 6 s (12 k-points, cell with vacuum) to 15 s (80 k-points) on 4 vCPUs (AMD EPYC), summing to 1.8 min.", "r²SCAN+rVV10 relaxation in a fixed cell, 5 runs (8 atoms, 16 k-points, cell with vacuum): from 7 s to 10 s (both of those: 6 steps) on 16 vCPUs (AMD EPYC), summing to 39 s.", "r²SCAN+rVV10 single point with band energies, 4 runs (8 atoms, 16 k-points, cell with vacuum): from 8 s to 10 s (both of those: bands at 41 k-points) on 16 vCPUs (AMD EPYC), summing to 35 s.", "r²SCAN+rVV10 single point with band energies, 2 runs (8 atoms, 16 k-points, bands at 10 k-points, cell with vacuum): 12 to 13 s each on 4 vCPUs (AMD EPYC).", "HSE06 single point with band energies (8 atoms, 16 k-points, bands at 3 k-points, cell with vacuum): 12 s on 32 vCPUs (AMD EPYC).", "HSE06 single point with band energies (8 atoms, 45 k-points, bands at 4 k-points): 13 s on 16 vCPUs (AMD EPYC).", "r²SCAN+rVV10+SOC single point with band energies (8 atoms, 12 k-points, bands at 13 k-points, cell with vacuum): 11 s on 16 vCPUs (AMD EPYC).", "Together these used 41 vCPU-minutes."]}}